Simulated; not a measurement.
{"formula": "La4FeSb2S10", "space_group": "Pbcm", "property": "magnetic ground state among collinear orders", "method": {"name": "r²SCAN", "program": "dft", "known_error": "On insulators without a U in our tests, it told rightly whether a magnet has a net moment or is an antiferromagnet in 124 of 135, missed measured ordered moments by 0.4 μB on average, and gave an order to 9 of 22 that really have none. Its competing phases and elements may have used any of our builds. Put on one zero, their energies agreed within 0.13 meV per atom in nine of ten, but about one magnetic run in fifty ended in another state."}, "notes": ["The moments are spins alone, and a site's is that within a sphere whose radius is about 0.4 of its atom's shortest bond.", "A label such as S5 counts that element's sites, in the structure's order.", "The values with spin–orbit coupling rest on a further run, with no atom moved and the spins started along c. All the others leave it out."], "caution": "Some of these results are doubtful; see the notes after them.", "values": {"magnetic_order": "antiferromagnetic", "kind_of_order_is_decided_in_this_method": true, "net_moment_μB_per_formula_unit": 0.0, "site_moments_μB": {"Fe": [3.19, -3.19], "S5": [0.05, -0.05], "S6": [0.06, -0.06]}, "with_spin_orbit": {"sizes_of_spin_moments_μB": {"Fe": 3.19}}, "without_it_on_the_same_k_points": {"sizes_of_spin_moments_μB": {"Fe": 3.19}}, "list_of_orders": [{"order": "the ground state's order (spins opposed in all of the Fe–Fe pairs at 5.35 Å, none at 6.68 Å and all at 12.01 Å)", "energy_meV_per_magnetic_atom": -8.5}, {"order": "spins opposed in all of the Fe–Fe pairs at 5.35 Å, none at 6.68 Å and none at 12.01 Å", "energy_meV_per_magnetic_atom": -8.4}, {"order": "spins opposed in all of the Fe–Fe pairs at 5.35 Å, half at 6.68 Å and all at 12.01 Å", "energy_meV_per_magnetic_atom": -5.5}, {"order": "spins opposed in all of the Fe–Fe pairs at 5.35 Å, half at 6.68 Å and none at 12.01 Å", "energy_meV_per_magnetic_atom": -5.4}, {"order": "parallel spins", "energy_meV_per_magnetic_atom": 0}]}, "structure": {"cell": {"a": 15.109, "b": 7.679, "c": 13.352}, "sites": [["La", "4c", 0.1245, 0.25, 0], ["La", "4c", 0.6256, 0.25, 0], ["La", "4d", 0.1907, 0.618, 0.25], ["La", "4d", 0.4376, 0.3773, 0.25], ["Fe", "4c", 0.3767, 0.25, 0], ["Sb", "4d", 0.0366, 0.9566, 0.25], ["Sb", "4d", 0.2841, 0.0455, 0.25], ["S", "4d", 0.1265, 0.2354, 0.25], ["S", "4d", 0.3739, 0.7598, 0.25], ["S", "8e", 0.0441, 0.5744, 0.1049], ["S", "8e", 0.2088, 0.588, 0.605], ["S", "8e", 0.2914, 0.0768, 0.6012], ["S", "8e", 0.4639, 0.0884, 0.1045]], "relaxed_in": "r²SCAN", "starting_structure": "a measured one from the Crystallography Open Database"}, "ground_state": {"method": "r²SCAN", "program": "dft", "energy_above_hull_meV_per_atom": 0}, "notes_on_the_results": {"notes": ["By their coarse meshes of k-points, the list's energies can be several meV off.", "Spins are opposed in all of the Fe–Fe pairs at 5.35 Å and in none at 6.68 Å. The spins form alternating (010) layers, 3.8 Å apart.", "This is the lowest state found from 16 collinear starts. The list's distances and energies, per Fe, are from rougher runs with fewer k-points, on the structure relaxed from parallel spins. With the full k-points, and relaxed only where that promised a gain, this state lies 8.5 meV per Fe below parallel spins. Relaxing this order promised next to no gain, so its structure is the one to which the parallel start relaxed. The list leaves out further states, from −4.1 up.", "The ground state's band edges weren't searched for again with spin–orbit coupling, so its gap with that may be too wide.", "Without a U, the gap in r²SCAN of a compound with moments on an open d shell can be several times too narrow."]}}